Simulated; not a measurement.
{"formula": "La8CoRh5", "space_group": "I-4", "property": "orbital make-up of the electronic states", "method": {"name": "r²SCAN, with Löwdin's projections of the states", "program": "our DFT code", "known_error": "In our tests on 61 crystals, our DFT code and VASP agreed within 0.05 eV on a centre and 1 point on a share nine times in ten, but another choice of orbitals often changes a share by 10 to 60% of itself, and typically moves a centre by 0.1 eV, or by 0.3 for an early metal's d and 0.7 for a metal's p."}, "notes": ["Our DFT code projects the states on free atoms' orbitals, made orthogonal by Löwdin's method, and our own script averages over energy, so counts and shares are approximate.", "A shell's centre is the mean energy of the middle 80% of its filled states, over all its element's atoms, and its marks are the means around their 10% and 90% points. Its count includes its share of the bonds, so a formally empty shell has one too.", "Energies are from the Fermi level, and states are counted down to −12 eV, or −17 for La 5d. A shell may have gaps between its marks, so its centre is a mean and needn't be a level. Weight in a distant band can pull a mark far out, and the centre too.", "Densities of states are of both spins, and are converged to about 5%, except beside narrow peaks and in dips. Those at the Fermi level are averaged over about 0.1 eV, so beside a steep edge they take in its tail.", "The rest of the states lies in shells that aren't named, such as most elements' outer s, or in no orbital, as between the atoms. Most metals' empty p shells aren't projected on, so their neighbours' counts and shares take in part of that weight.", "The d shell of La is wide enough to take in part of the neighbours' states, so its weight in the filled states and at the Fermi level can be too high.", "The f shell of La is empty in the free atom, so its count is mixed in from other states, and its weight in the filled states and at the Fermi level depends much on the projection.", "The remaining notes are on the crystal's structure and ground state.", "r²SCAN puts the magnetic metals Cr, Fe and Co too low in energy beside many of their compounds, so one that has been made can seem unstable, most of all where that element is among its competing phases."], "values": {"filled_shells": {"La 5d": {"electrons_per_atom": 2.1, "centre_eV": -2.0, "lower_mark_eV": -3.1, "upper_mark_eV": -0.3}, "La 4f": {"electrons_per_atom": 0.2, "centre_eV": -1.76, "lower_mark_eV": -2.8, "upper_mark_eV": -0.5}, "Co 3d": {"electrons_per_atom": 8.0, "centre_eV": -1.11, "lower_mark_eV": -1.7, "upper_mark_eV": -0.8}, "Rh 4d": {"electrons_per_atom": 8.4, "centre_eV": -2.33, "lower_mark_eV": -3.1, "upper_mark_eV": -1.6}}, "states_at_the_fermi_level_per_eV_per_atom": 0.73, "mean_states_per_eV_per_atom_in_ranges_from_the_fermi_level": {"−1.5 to 0 eV": 0.92, "−0.3 to 0 eV": 0.55, "0 to 0.3 eV": 0.46, "0 to 1.5 eV": 0.91}, "shares_at_the_fermi_level_percent": {"La 5d": 59, "Rh 4d": 10, "La 4f": 6, "Co 3d": 5, "the rest": 20}, "states_at_the_fermi_level_per_eV_per_atom_of_its_element": {"La 5d": 0.75, "La 4f": 0.074, "Co 3d": 0.53, "Rh 4d": 0.2}}, "structure": {"cell": {"a": 8.908, "c": 9.041}, "sites": [["La", "8g", 0.0515, 0.2967, 0.9302], ["La", "8g", 0.0536, 0.1964, 0.3224], ["Co", "2a", 0, 0, 0], ["Rh", "2c", 0, 0.5, 0.25], ["Rh", "8g", 0.1239, 0.2499, 0.6235]], "relaxed_in": "r²SCAN", "starting_structure": "a calculated one from the Alexandria database"}, "ground_state": {"method": "r²SCAN", "program": "our DFT code", "energy_above_hull_meV_per_atom": 48, "magnetic_order": "none"}, "notes_on_the_results": {"notes": ["Within 1.5 eV of the Fermi level the density of states, per eV and atom and averaged over about 0.1 eV, is highest (1.71) at −1.10 eV. Within 1.5 eV of the Fermi level it is lowest (0.22) at +0.25 eV."]}, "run_times": {"this_property": ["Our DFT code, r²SCAN single point with density of states (14 atoms, 6×6×6 k-mesh, 11×11×11 k-mesh for the density of states): 2.4 min on 16 vCPUs (AMD EPYC)."]}}